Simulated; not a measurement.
{"formula": "La4SiO8", "space_group": "Pnma", "property": "point defect", "of": {"defect": "F on O's site", "site": ["O", "8d", 0.0043, 0.5148, 0.26]}, "method": {"name": "HSE06 supercell at one k-point, with the atoms held where r²SCAN left them after a search in PBEsol, and corrected for its size", "program": "VASP 6.6.1, with our DFT code for the band gap and the permittivities, and pydefect 0.10.1 for the correction"}, "notes": ["Only the nearest neighbours are listed, so longer bonds may be left out.", "The remaining notes are on the crystal's structure and ground state.", "The gap in r²SCAN is typically 20 to 30% too narrow, by our tests."], "caution": "Some of these results are doubtful; see the notes after them.", "structure": {"cell": {"a": 18.127, "b": 7.642, "c": 5.795}, "sites": [["La", "4c", 0.0095, 0.25, 0.0124], ["La", "4c", 0.2185, 0.25, 0.0275], ["La", "8d", 0.1053, 0.0085, 0.514], ["Si", "4c", 0.3082, 0.25, 0.4927], ["O", "4c", 0.1166, 0.25, 0.2592], ["O", "4c", 0.1246, 0.25, 0.7688], ["O", "4c", 0.3386, 0.25, 0.7605], ["O", "4c", 0.3764, 0.25, 0.3014], ["O", "8d", 0.0043, 0.5148, 0.26], ["O", "8d", 0.2409, 0.5747, 0.9328]], "relaxed_in": "r²SCAN", "starting_structure": "a guess, made by putting other elements into another crystal's structure, and relaxing or resizing it with learned potentials"}, "values": {"host_band_gap_eV": 5.7, "stable_charges": [1, 0, -1], "transition_levels": [{"charges": "+1/0", "above_valence_band_eV": 5.05, "below_conduction_band_eV": 0.65}, {"charges": "0/-1", "above_valence_band_eV": 5.39, "below_conduction_band_eV": 0.31}]}, "ground_state": {"method": "r²SCAN", "program": "our DFT code", "energy_above_hull_meV_per_atom": 0, "magnetic_order": "none"}, "notes_on_the_results": {"notes": ["Charges from +1 to −1 were calculated, in a supercell of 104 atoms whose images lie 9.6 Å apart. There, at one mean-value k-point, away from Γ, VASP relaxed 13 defect structures with PBEsol, and then, with r²SCAN, the best at each charge that the defect held. A relaxation stops, often at its first step in the second functional, once it is predicted to gain under 4 meV more in the first or 8 meV in the second, and that gain is counted. One that runs out of steps may have up to 50 meV left. The size correction (after Kumagai and Oba) uses a static permittivity of 15.2 to 19.7 by axis. Of three sites it is on the one that is lowest at a charge of +1, by 0.96 and 1.48 eV in PBEsol. Its other charges were started only there, and on another site its levels may differ. Of the six sites that O has, only three were calculated.", "VASP then ran HSE06 on three of the defect's structures and on the perfect cell, with the atoms held. Those are the states that were stable in r²SCAN or might become so, and the hybrid hasn't tested any other charge. The valence-band top is the perfect cell's highest level, moved by r²SCAN's step from its k-point to the true top, and the gap of 5.7 eV is HSE06's by our DFT code.", "As the Fermi level rises through the gap, the defect's charge goes from +1 to 0, then −1. (+1/0) lies 5.05 eV above the valence-band top and 0.65 eV below the conduction-band bottom. (0/−1) lies 5.39 eV above the valence-band top and 0.31 eV below the conduction-band bottom.", "Counting from the valence-band top, the study from r²SCAN's energies, in the same gap, has (+1/0) at 4.89 eV; (0/−1) at 5.22 eV.", "At a charge of +1, it has 4 La at 2.49 to 2.60 Å and 4 O at 2.72 to 3.00 Å, where O had 4 La at 2.36 to 2.48 Å and 4 O at 2.80 to 3.03 Å. At a charge of 0, with one unpaired electron and 54% of the atoms' spin on three La, it has 4 La at 2.48 to 2.51 Å and 5 O at 2.76 to 2.95 Å, where O had 4 La at 2.36 to 2.48 Å and 5 O at 2.80 to 3.10 Å. At a charge of −1, it has 4 La at 2.42 to 2.50 Å and 4 O at 2.75 to 2.93 Å, where O had 4 La at 2.36 to 2.48 Å and 4 O at 2.80 to 3.10 Å.", "Much of the conduction-band bottom lies on La, whose 4f levels r²SCAN misplaces, so the defect's levels are less sure than usual.", "HSE06 often makes so wide a gap too narrow, by a few tenths of an eV or, in the widest, by over 2 eV, so levels may lie further from one edge or both than is given, and one just inside the true gap may be missed."], "on_the_method": {"known_error": "Twenty donors' levels were 0.13 eV from measured ones on average, but the eight deeper than 0.1 eV were 0.3 off and the worst 1.2."}}, "run_times": {"this_property": ["Our DFT code, r²SCAN single point (52 atoms, 12 k-points): 14 s on 4 vCPUs (AMD EPYC).", "Our DFT code, HSE06 single point with band energies (52 atoms, 8 k-points, bands at 2 k-points): 5.4 min on 32 vCPUs (AMD EPYC).", "Our DFT code, r²SCAN single point with band energies (52 atoms, 30 k-points, bands at 4 k-points): 11 s on 16 vCPUs (AMD EPYC).", "Our DFT code, r²SCAN DFPT Γ-point phonons, permittivity and Born charges with their ground state (52 atoms, 12 k-points, further k-points of its own for the field's response): 3.9 min on 16 vCPUs (Intel Xeon).", "pydefect, finite-size charge corrections, 14 runs: 2 to 4 s each on 4 vCPUs, summing to 34 s.", "Its runs, timed or not, include those on the perfect crystal, and the semilocal search for the defect's structures."]}}